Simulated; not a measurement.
{"formula": "BaCa(CO3)2", "space_group": "P2_1/m", "property": "electronic permittivity and Born charges", "method": {"name": "HSE06 perturbation theory, with the ions held, on the structure from r²SCAN", "program": "dft", "known_error": "In our tests of HSE06 on 19 crystals without moments, the electronic permittivity was typically 2% from the measured one, and at worst 35% too low."}, "notes": ["The indices and the reflectance, at normal incidence, hold well below the gap and above the vibrations, and the polarisability is by Clausius and Mossotti's relation. A single permittivity is a mean over directions, and the single index and the reflectance follow from the mean electronic permittivity. The principal indices are listed lowest first, and the birefringence is their spread.", "Tensors have x along a and y in the plane of a and b, and a Born tensor is that of the atom at its site's listed position, with a row for each direction of the field. An element's sites are numbered in the structure's order.", "The structure's stability wasn't tested in HSE06.", "The remaining notes are on the crystal's structure and ground state.", "The gap in r²SCAN is typically 20 to 30% too narrow, by our tests."], "structure": {"cell": {"a": 6.541, "b": 5.249, "c": 8.093, "beta": 106.22}, "sites": [["Ba", "2e", 0.2102, 0.25, 0.3518], ["Ca", "2e", 0.3038, 0.25, 0.8767], ["C", "2e", 0.7478, 0.25, 0.399], ["C", "2e", 0.7531, 0.25, 0.8854], ["O", "2e", 0.6402, 0.25, 0.5086], ["O", "2e", 0.9374, 0.25, 0.8638], ["O", "4f", 0.1923, 0.5382, 0.6538], ["O", "4f", 0.3475, 0.5394, 0.1063]], "relaxed_in": "r²SCAN", "starting_structure": "a calculated one from the Materials Project"}, "values": {"electronic_permittivity": 2.65, "refractive_index": 1.63, "principal_refractive_indices": [1.525, 1.675, 1.679], "birefringence": 0.154, "reflectance_below_the_gap": 0.057, "electronic_polarisability_Å3_per_formula_unit": 11.3, "electronic_permittivity_tensor": [[2.73, 0, -0.18], [0, 2.82, 0], [-0.18, 0, 2.4]], "born_charges_e": [{"site": "Ba", "mean": 2.61, "tensor": [[2.67, 0, -0.02], [0, 2.76, 0], [-0.14, 0, 2.41]]}, {"site": "Ca", "mean": 2.58, "tensor": [[2.65, 0, -0.19], [0, 2.53, 0], [0.01, 0, 2.56]]}, {"site": "C1", "mean": 2.19, "tensor": [[2.03, 0, -1.48], [0, 3.18, 0], [-1.32, 0, 1.35]]}, {"site": "C2", "mean": 2.23, "tensor": [[3.09, 0, -0.35], [0, 3.15, 0], [-0.46, 0, 0.45]]}, {"site": "O1", "mean": -1.55, "tensor": [[-1.93, 0, 0.65], [0, -1.33, 0], [0.61, 0, -1.38]]}, {"site": "O2", "mean": -1.56, "tensor": [[-2.62, 0, 0.2], [0, -1.19, 0], [0.22, 0, -0.87]]}, {"site": "O3", "mean": -1.62, "tensor": [[-1.36, -0.36, 0.36], [-0.32, -2.29, 0.46], [0.31, 0.42, -1.23]]}, {"site": "O4", "mean": -1.63, "tensor": [[-1.59, 0.47, 0.23], [0.49, -2.25, -0.13], [0.23, -0.16, -1.03]]}]}, "measured": ["Measured: refractive index 1.682 (barytocalcite, single crystal, at 589 nm, middle principal value, natural, minor Sr).", "Measured: refractive index 1.686 (at 589 nm, greatest principal value, mineralogical optical data)."], "ground_state": {"method": "r²SCAN", "program": "dft", "energy_above_hull_meV_per_atom": 0, "magnetic_order": "none"}, "notes_on_the_results": {"notes": ["The remaining notes are on the crystal's structure and ground state.", "The crystal's relaxation began in space group P2_1 with 20 atoms in the primitive cell, and ended within 0.03 Å of the higher symmetry of space group P2_1/m."]}, "run_times": {"this_property": ["HSE06 single point (20 atoms, 12 k-points): 13 s on 16 vCPUs (AMD EPYC).", "HSE06 DFPT permittivity and Born charges with their ground state (20 atoms, 12 k-points, further k-points of its own for the field's response): 46 s on 16 vCPUs (AMD EPYC).", "Together these used 16 vCPU-minutes."]}}